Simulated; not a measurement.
{"formula": "NbRhPdPt", "space_group": "I-4m2", "property": "orbital make-up of the electronic states", "method": {"name": "r²SCAN, with Löwdin's projections of the states", "program": "our DFT code", "known_error": "In our tests on 61 crystals, our DFT code and VASP agreed within 0.05 eV on a centre and 1 point on a share nine times in ten, but another choice of orbitals often changes a share by 10 to 60% of itself, and typically moves a centre by 0.1 eV, or by 0.3 for an early metal's d and 0.7 for a metal's p."}, "notes": ["Our DFT code projects the states on free atoms' orbitals, made orthogonal by Löwdin's method, and our own script averages over energy, so counts and shares are approximate.", "A shell's centre is the mean energy of the middle 80% of its filled states, over all its element's atoms, and its marks are the means around their 10% and 90% points. Its count includes its share of the bonds, so a formally empty shell has one too.", "Energies are from the Fermi level, and states are counted down to −12 eV, or −17 for Nb 4d. A shell may have gaps between its marks, so its centre is a mean and needn't be a level. Weight in a distant band can pull a mark far out, and the centre too.", "Densities of states are of both spins, and are converged to about 5%, except beside narrow peaks and in dips. Those at the Fermi level are averaged over about 0.1 eV, so beside a steep edge they take in its tail.", "The rest of the states lies in shells that aren't named, such as most elements' outer s, or in no orbital, as between the atoms. Most metals' empty p shells aren't projected on, so their neighbours' counts and shares take in part of that weight.", "These states are calculated without spin–orbit coupling, which would split Pt 5d."], "structure": {"cell": {"a": 3.945, "c": 7.788}, "sites": [["Nb", "2a", 0, 0, 0], ["Rh", "2c", 0, 0.5, 0.25], ["Pd", "2b", 0, 0, 0.5], ["Pt", "2d", 0, 0.5, 0.75]], "relaxed_in": "r²SCAN", "starting_structure": "a calculated one from the Alexandria database"}, "values": {"filled_shells": {"Nb 4d": {"electrons_per_atom": 4.0, "centre_eV": -3.11, "lower_mark_eV": -5.7, "upper_mark_eV": -0.7}, "Rh 4d": {"electrons_per_atom": 8.3, "centre_eV": -2.57, "lower_mark_eV": -5.2, "upper_mark_eV": -0.7}, "Pd 4d": {"electrons_per_atom": 9.2, "centre_eV": -3.42, "lower_mark_eV": -5.5, "upper_mark_eV": -1.1}, "Pt 5d": {"electrons_per_atom": 8.8, "centre_eV": -3.8, "lower_mark_eV": -5.5, "upper_mark_eV": -1.3}}, "states_at_the_fermi_level_per_eV_per_atom": 0.67, "mean_states_per_eV_per_atom_in_ranges_from_the_fermi_level": {"−1.5 to 0 eV": 1.03, "−0.3 to 0 eV": 0.61, "0 to 0.3 eV": 0.56, "0 to 1.5 eV": 0.57}, "shares_at_the_fermi_level_percent": {"Nb 4d": 27, "Rh 4d": 25, "Pd 4d": 17, "Pt 5d": 14, "the rest": 17}, "states_at_the_fermi_level_per_eV_per_atom_of_its_element": {"Nb 4d": 0.73, "Rh 4d": 0.66, "Pd 4d": 0.45, "Pt 5d": 0.37}}, "ground_state": {"method": "r²SCAN", "program": "our DFT code", "energy_above_hull_meV_per_atom": 32, "magnetic_order": "none"}, "notes_on_the_results": {"notes": ["Within 1.5 eV of the Fermi level the density of states, per eV and atom and averaged over about 0.1 eV, is highest (1.28) at −1.15 eV. Within 1.5 eV of the Fermi level it is lowest (0.43) at +0.40 eV."]}, "run_times": {"this_property": ["Our DFT code, r²SCAN single point with density of states (4 atoms, 10×10×10 k-mesh, 19×19×19 k-mesh for the density of states): 45 s on 4 vCPUs (AMD EPYC)."]}}